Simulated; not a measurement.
{"formula": "InGaSb2", "space_group": "R3m", "property": "phonon-limited electrical resistivity", "method": {"name": "An attempt at harmonic phonons and their coupling to the electrons by linear response in PBEsol, with spin–orbit coupling, and then at the Boltzmann equation, whose result our own script scales to the converged plasma energy", "program": "dft"}, "notes": ["In and Ga are ordered here on sites with like surroundings, over which a real sample may mix them at random. The resistivity is the ordered model's. Scattering by disorder is left out, and can far outweigh the phonons', so the disordered alloy's may be many times higher.", "The second relaxation and the linear response have no dispersion forces.", "The second relaxation has no spin–orbit coupling.", "It's in PBEsol since we don't run r²SCAN's linear response with spin–orbit coupling."], "caution": "Some of these results are doubtful; see the notes after them.", "values": {"resistivity_300K_microohm_cm": null}, "structure": {"cell": {"a": 4.463, "c": 21.955}, "sites": [["In", "3a", 0, 0, 0], ["Ga", "3a", 0, 0, 0.4992], ["Sb", "3a", 0, 0, 0.1284], ["Sb", "3a", 0, 0, 0.6195]], "relaxed_in": "r²SCAN+rVV10", "starting_structure": "a calculated one from the Alexandria database"}, "ground_state": {"method": "r²SCAN+rVV10", "program": "dft", "energy_above_hull_meV_per_atom": 24, "magnetic_order": "none"}, "notes_on_the_results": {"notes": ["No value is given. It is a semimetal or a poor metal, with a plasma energy of 0.3 eV in PBEsol, whose few carriers depend too much on the functional and the mesh.", "The run's numbers follow all the same. They may be far off.", "The DFT code relaxed the crystal again in PBEsol, where its volume is the same. Linear response gave its harmonic phonons and their coupling to the electrons, with spin–orbit coupling, on a mesh that stands for a supercell 13 Å wide. The electrons' smearing of 0.4 eV, with which the phonons were calculated, can hide a weak charge-density wave. For the sums over the Fermi surface, the phonons and their coupling were interpolated onto a much denser mesh.", "By the Boltzmann equation, phonons give a perfect crystal 189 μΩ cm at 300 K, as the inverse of its mean conductivity. It is 138 in the plane of a and b, and 703 along c.", "Carriers, in PBEsol: a plasma energy of 0.34 eV, 0.02 states per eV per atom at the Fermi level, and a root mean square speed of 0.27 × 10⁶ m/s. The plasma energy is a root mean square over directions. It is 0.401 in the plane of a and b, and 0.163 along c.", "Scattering: λ = 0.03, and λ_tr = 0.03 with each collision counted by how much it turns the current. Half of λ_tr comes from phonons under 15.2 meV. The lifetime, by Drude's formula, is 224 fs.", "In μΩ cm, the resistivity is 1207 λ_tr over the square of the plasma energy in eV, times 0.96 for how fully 300 K excites the phonons, and times 0.56 for the rest: the current favours the states that scatter least, and the bands change within kT of the Fermi level. With only the temperature and the phonons' excitation changed, as in Ziman's formula, it rises by 0.358% per K at 300 K, and falls to 32.4 μΩ cm at 77 K, where that formula errs high. Half of the resistivity at 77 K comes from phonons under 9.2 meV.", "The mean free path, weighted by the current, is 47.8 nm. A square wire 8 nm wide along b, the best of three directions at right angles, would have 703 μΩ cm, if its walls scatter every electron diffusely. Wires in other directions may differ: in our two tests on cubic metals, they gave up to 7% more in NiAl, and about twice as much in ReO₃.", "By Drude's formula, the resistivity is scaled from the plasma energy on the Fermi surface's mesh to the converged one. The mean free path isn't scaled, and its change with the mesh isn't given. With an eighth of the points on the mesh for the Fermi surface, the resistivity comes out 1% higher, and changes by up to 2% along single directions, and the wire's differs by 1%. The full mesh's density of states is within 3% of the converged one. The phonons' own mesh wasn't refined. At q = (0, 0, 1.5) and q = (0.5, 0, 0.5) in the reciprocal axes of the cell that is given, where a distortion would double the primitive cell, the phonons are merely interpolated, so an instability there could be missed.", "The remaining notes are on the crystal's structure and ground state.", "Another structure of this formula, one from Alexandria in space group I-42d, lies 18 meV per atom below the crystal.", "The ground state's bands, in r²SCAN+rVV10, touch or overlap only slightly, and that functional can close a real gap."], "on_the_method": {"known_error": "In our tests on 16 heavy metals it gave 0.6 to 1.3 times the measured resistivities, and typically 0.85 times. Those runs had passed the checks that this one failed."}}, "run_times": {"this_property": ["PBEsol single point (4 atoms, 108 k-points): 5 s on 4 vCPUs (Intel Xeon).", "PBEsol relaxation (4 atoms, 338 k-points, 4 steps): 12 s on 4 vCPUs (Intel Xeon).", "PBEsol relaxation (4 atoms, 1,728 k-points, 5 steps): 15 s on 16 vCPUs (Intel Xeon).", "PBEsol+SOC DFPT electron–phonon coupling with its ground state, Boltzmann resistivity and Eliashberg equations (4 atoms, 432 k-points, 16-point q-mesh, 8,192-point fine k- and q-mesh): 72 min on 60 vCPUs (Intel Xeon).", "Together these used 72 vCPU-hours."]}}